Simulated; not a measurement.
{"material": "amorphous SiO₂/largely crystalline HfO₂ with an oxide layer of Sr, at 3.6×10¹⁴ cations/cm²", "family": "thinner and thicker dipole layers between amorphous silica and largely crystalline hafnia", "design": {"dopant": "Sr", "codopant": null, "share": 50, "cations": 4}, "added_cations_1e14_per_cm2": {"Sr": 3.63}, "method": "Learned potentials made this structure. NEP89 quenched the two films, and PET-MAD relaxed them, and then, with every mass set to 25 u, melted the middle of the stack at 5000 K, held it at 3200 K for 4.5 ps, cooled it to 1400 K in 9 ps and then to 100 K, and relaxed it. r²SCAN at 500 eV (PAW, Γ point, dipole correction) then relaxed it for up to 12 steps, towards 0.12 eV/Å. Atoms tagged 0 stayed where the potentials put them, and those tagged 2 moved as one body. The undoped stacks' and crystalline oxides' values were calculated beforehand in the DFT code, with the same PAW files. A threshold shift is the vacuum step of a blank, which is the same stack with a layer of HfO₂, less this stack's. The blank's layer has as many cations as this one. What HSE06 adds to the blank is taken from a blank with eight. No cell was tested for whether bonds still join the silica to the hafnia.", "check_against_measurements": "At this dose the method failed its check. With La, Al and Y, mean shifts from the blank were 0.165 V off, where predicting no shift gives 0.166, though the three came out in the measured order. From the stack with no layer, which wasn't the check's zero, they were 0.05 V off. The measured values were interpolated or scaled from other doses, and the other elements and quantities are unchecked at this one. Measured with Sr alone, in other stacks: the most negative of five caps of unknown dose (Kirsch et al., Applied Physics Letters, 2008), whose shifts were 0.25 to 0.6 V in size (Sivasubramani et al., VLSI Symposium 2007).", "limits": "There is no silicon channel, gate metal or fixed charge, and the layer was put at the interface by hand. The potentials have no explicit long-range electrostatics. PET-MAD's energies favour large dipoles more than r²SCAN's do, so it probably exaggerates differences between layers. The slab's free faces can set its gap. The melt's height is fixed by an assumed volume for each oxide, which the added thickness mostly repeats.", "note": "This is one small glass. Its step scatters from glass to glass by 0.6 to 1.2 V, depending on the layer, so only the mean of many is a prediction. A state's shares are as the DFT code divides it among the atoms, and another division would give other shares.", "zero_of_the_shifts": "The blank only adds HfO₂ to HfO₂, which should shift nothing, yet its vacuum step lies 0.21 ± 0.05 V from that of the stack with no layer, for an unknown cause. So the zero of these shifts is unsure by about that much, and those from the blank were mostly more negative than the measured ones.", "threshold_shift_of_all_cells_V": {"mean": -0.639, "standard_error": 0.076, "cells": 128, "mean_from_the_stack_with_no_layer": -0.425}, "r2SCAN": {"vacuum_step_hafnia_less_silica_eV": 0.608, "slab_gap_eV": 3.697, "highest_filled_state_shares": {"O": 0.95, "Si": 0.0, "Hf": 0.04, "Sr": 0.0}, "lowest_empty_state_shares": {"O": 0.67, "Si": 0.31, "Hf": 0.0, "Sr": 0.02}, "threshold_shift_V": -1.293, "largest_force_left_eV_per_angstrom": 0.766, "dopants": {"Sr": {"effective_coordination_number": 5.16, "oxygen_bond_angstrom": 2.523, "share_of_its_oxygens_on_Si": 0.6, "share_of_its_oxygens_on_Hf": 0.65}}, "Si_O_Si_bridges": 42, "oxygens_on_one_Si": 12, "O_O_bonds": 0}, "structure_from_the_learned_potentials": {"cell_angstrom": [10.5, 10.5, 28.0], "elements": "O O O Si O Si Si Si O O O O O O Si O Si Si O O O O O O Si O Si O O Si Si Si O Si O O O Si Si O O O O O O O O Si O O O Si O Si O O O O O O Si O Si O Si O Si O Si O Si O O O O O O O Hf O O O O O O Hf Hf Hf O Hf O Hf O O Hf O O O O O O O O O O Hf O O Hf O O O O Hf O Hf Hf O O O O Hf O Hf O O Hf O O O Hf Hf O O Hf Hf Hf Hf O Hf Hf O O Hf Sr Sr Sr O O Sr O O", "tags": "10100011111111100111100011000101010111110011101110101110000000100111000011211211212212221111122212121121122211221111222221211221111121222221222111111111", "positions_angstrom": [[5.858, 8.058, 11.49], [4.009, 0.845, 5.842], [2.468, 8.663, 17.115], [4.506, 9.771, 5.957], [3.148, 3.468, 6.309], [2.521, 4.906, 6.906], [3.434, 4.983, 9.864], [9.12, 3.017, 9.386], [4.989, 9.046, 13.984], [8.213, 4.384, 12.511], [7.976, 8.057, 18.095], [10.248, 5.692, 10.868], [2.001, 4.644, 10.44], [8.5, 6.968, 12.382], [4.626, 2.952, 11.636], [4.399, 2.02, 8.202], [7.486, 9.611, 6.148], [4.447, 0.893, 9.455], [3.102, 5.668, 17.958], [3.057, 0.038, 9.557], [0.57, 7.638, 12.516], [7.993, 0.663, 6.007], [10.472, 0.589, 6.391], [8.596, 8.468, 5.734], [5.229, 9.264, 12.412], [6.637, 5.764, 10.919], [9.773, 7.464, 6.29], [3.448, 8.718, 5.246], [9.188, 4.302, 8.419], [0.649, 9.243, 12.938], [3.411, 1.947, 6.904], [7.374, 5.778, 12.41], [0.634, 7.739, 5.4], [9.067, 4.718, 17.409], [2.069, 1.305, 7.563], [1.287, 10.082, 11.671], [0.901, 4.171, 12.801], [9.874, 7.082, 11.553], [0.625, 4.334, 11.264], [8.307, 1.603, 12.656], [2.666, 6.396, 6.198], [0.243, 10.16, 8.787], [9.66, 8.252, 10.357], [4.541, 3.915, 10.303], [10.4, 3.091, 10.385], [9.349, 5.873, 6.217], [5.74, 10.274, 9.535], [2.487, 9.547, 10.705], [1.743, 8.315, 9.835], [8.902, 1.745, 8.285], [4.634, 1.504, 10.904], [9.834, 4.478, 6.931], [4.001, 6.357, 10.594], [7.658, 2.922, 12.053], [7.859, 2.742, 10.376], [1.863, 9.152, 7.086], [10.144, 7.732, 7.867], [6.03, 9.548, 5.375], [9.42, 3.087, 6.125], [0.948, 4.583, 7.08], [9.185, 1.55, 6.685], [3.348, 5.159, 8.263], [5.542, 6.863, 10.469], [7.209, 9.273, 7.711], [2.166, 7.961, 5.971], [6.083, 3.082, 12.313], [0.255, 8.537, 9.16], [6.315, 6.078, 13.596], [1.078, 0.036, 7.447], [4.611, 9.432, 7.555], [5.838, 8.989, 8.509], [5.655, 7.423, 8.898], [9.605, 9.713, 13.054], [3.43, 2.901, 17.835], [1.61, 4.353, 22.702], [6.471, 10.304, 12.391], [8.056, 5.733, 16.65], [4.049, 0.844, 22.752], [9.623, 1.111, 17.112], [8.603, 0.773, 15.454], [1.645, 2.606, 20.745], [10.493, 5.496, 17.136], [1.609, 0.853, 22.698], [6.862, 7.847, 22.703], [0.309, 0.898, 19.096], [5.487, 4.347, 21.229], [0.238, 4.349, 21.226], [8.155, 6.096, 22.326], [5.656, 6.253, 16.828], [7.104, 2.73, 18.575], [3.504, 3.192, 12.691], [1.361, 5.968, 18.6], [3.525, 0.622, 15.635], [4.052, 4.346, 22.753], [5.486, 0.845, 21.23], [9.299, 0.849, 22.754], [8.338, 4.717, 18.899], [1.647, 9.597, 20.744], [10.483, 9.802, 17.069], [9.302, 4.348, 22.752], [0.579, 7.796, 19.076], [3.876, 7.22, 15.051], [9.618, 2.6, 20.936], [0.828, 2.19, 16.799], [8.79, 3.11, 17.178], [8.153, 9.596, 22.328], [9.623, 9.601, 20.939], [4.37, 2.596, 20.939], [6.731, 9.557, 18.568], [5.764, 4.43, 18.985], [6.897, 6.098, 20.743], [9.621, 6.098, 20.933], [5.697, 7.856, 19.18], [4.476, 1.077, 17.388], [5.658, 0.951, 19.123], [6.913, 6.295, 18.492], [8.152, 2.598, 22.329], [4.371, 9.595, 20.936], [6.898, 9.592, 20.745], [6.861, 4.35, 22.699], [1.611, 7.846, 22.696], [7.938, 10.319, 13.962], [1.648, 6.094, 20.74], [3.218, 9.139, 15.394], [0.717, 4.167, 19.161], [4.372, 6.095, 20.936], [0.236, 0.851, 21.229], [1.57, 9.33, 14.237], [2.834, 0.57, 18.524], [5.832, 2.651, 17.034], [1.384, 9.605, 18.491], [1.691, 2.398, 18.594], [9.303, 7.846, 22.749], [7.508, 8.57, 14.889], [0.238, 7.847, 21.224], [5.49, 7.845, 21.229], [2.902, 6.095, 22.325], [2.901, 2.597, 22.328], [4.051, 7.845, 22.753], [4.447, 4.508, 17.081], [2.903, 9.594, 22.327], [6.895, 2.596, 20.746], [6.858, 0.846, 22.699], [5.885, 7.314, 15.116], [2.185, 2.451, 14.658], [9.49, 7.744, 16.29], [8.21, 0.084, 10.637], [3.728, 9.307, 11.712], [5.466, 9.766, 17.022], [3.044, 5.491, 13.47], [3.601, 4.25, 15.372], [8.028, 0.824, 18.347]]}, "structure_after_r2SCAN": {"cell_angstrom": [10.5, 10.5, 28.0], "elements": "O O O Si O Si Si Si O O O O O O Si O Si Si O O O O O O Si O Si O O Si Si Si O Si O O O Si Si O O O O O O O O Si O O O Si O Si O O O O O O Si O Si O Si O Si O Si O Si O O O O O O O Hf O O O O O O Hf Hf Hf O Hf O Hf O O Hf O O O O O O O O O O Hf O O Hf O O O O Hf O Hf Hf O O O O Hf O Hf O O Hf O O O Hf Hf O O Hf Hf Hf Hf O Hf Hf O O Hf Sr Sr Sr O O Sr O O", "tags": "10100011111111100111100011000101010111110011101110101110000000100111000011211211212212221111122212121121122211221111222221211221111121222221222111111111", "positions_angstrom": [[5.72, 7.959, 11.537], [4.009, 0.845, 5.842], [2.055, 8.86, 17.022], [4.506, 9.771, 5.957], [3.148, 3.468, 6.309], [2.521, 4.906, 6.906], [3.401, 4.933, 9.854], [9.048, 3.023, 9.375], [5.413, 9.624, 13.807], [8.146, 4.351, 12.419], [7.258, 8.248, 17.753], [10.208, 5.721, 10.735], [1.938, 4.587, 10.349], [8.408, 6.93, 12.269], [4.541, 2.971, 11.644], [4.399, 2.02, 8.202], [7.486, 9.611, 6.148], [4.392, 0.89, 9.471], [2.436, 5.941, 17.802], [2.973, 0.049, 9.543], [0.484, 7.612, 12.497], [7.993, 0.663, 6.007], [10.472, 0.589, 6.391], [8.596, 8.468, 5.734], [5.302, 9.405, 12.208], [6.611, 5.726, 10.761], [9.773, 7.464, 6.29], [3.448, 8.718, 5.246], [9.188, 4.302, 8.419], [0.542, 9.222, 12.98], [3.411, 1.947, 6.904], [7.301, 5.725, 12.268], [0.634, 7.739, 5.4], [8.375, 4.979, 16.912], [2.069, 1.305, 7.563], [1.178, 10.047, 11.652], [0.77, 4.287, 12.724], [9.811, 7.067, 11.509], [0.55, 4.36, 11.177], [8.314, 1.62, 12.663], [2.666, 6.396, 6.198], [0.243, 10.16, 8.787], [9.646, 8.259, 10.33], [4.529, 3.885, 10.265], [10.328, 3.066, 10.378], [9.349, 5.873, 6.217], [5.646, 10.281, 9.496], [2.437, 9.565, 10.72], [1.74, 8.303, 9.832], [8.902, 1.745, 8.285], [4.448, 1.504, 10.938], [9.834, 4.478, 6.931], [3.941, 6.318, 10.565], [7.581, 2.874, 12.031], [7.788, 2.734, 10.343], [1.863, 9.152, 7.086], [10.144, 7.732, 7.867], [6.03, 9.548, 5.375], [9.42, 3.087, 6.125], [0.948, 4.583, 7.08], [9.185, 1.55, 6.685], [3.348, 5.159, 8.263], [5.484, 6.835, 10.439], [7.209, 9.273, 7.711], [2.166, 7.961, 5.971], [6.01, 2.986, 12.313], [0.263, 8.526, 9.159], [6.147, 5.969, 13.365], [1.078, 0.036, 7.447], [4.611, 9.432, 7.555], [5.838, 8.989, 8.509], [5.655, 7.423, 8.898], [9.501, 9.712, 13.094], [2.721, 3.157, 17.543], [0.937, 4.604, 22.5], [6.654, 10.262, 11.829], [7.556, 5.921, 15.846], [3.376, 1.095, 22.549], [8.995, 1.336, 16.886], [7.86, 0.793, 15.361], [0.972, 2.858, 20.543], [9.851, 5.719, 16.889], [0.936, 1.104, 22.496], [6.188, 8.099, 22.5], [-0.34, 1.146, 18.88], [4.813, 4.598, 21.026], [-0.435, 4.601, 21.024], [7.482, 6.347, 22.124], [5.182, 6.332, 16.737], [6.483, 3.017, 18.364], [3.413, 3.411, 12.636], [0.677, 6.195, 18.418], [3.056, 0.863, 15.469], [3.378, 4.597, 22.55], [4.813, 1.096, 21.027], [8.626, 1.1, 22.552], [7.624, 5.094, 18.395], [0.974, 9.849, 20.542], [10.049, 10.122, 16.821], [8.629, 4.599, 22.55], [-0.086, 8.056, 18.813], [4.063, 7.624, 14.725], [8.945, 2.852, 20.734], [0.168, 2.466, 16.581], [8.123, 3.343, 16.874], [7.48, 9.847, 22.125], [8.95, 9.852, 20.736], [3.696, 2.847, 20.736], [6.11, 9.846, 18.357], [5.09, 4.644, 18.871], [6.223, 6.35, 20.541], [8.948, 6.35, 20.731], [5.023, 8.169, 18.986], [3.826, 1.411, 17.229], [5.037, 1.191, 18.908], [6.201, 6.612, 18.434], [7.478, 2.849, 22.127], [3.698, 9.846, 20.734], [6.224, 9.844, 20.543], [6.188, 4.601, 22.497], [0.938, 8.098, 22.494], [7.53, 10.229, 13.808], [0.974, 6.346, 20.538], [3.199, 9.323, 15.504], [0.015, 4.413, 18.961], [3.698, 6.347, 20.734], [-0.438, 1.103, 21.026], [1.544, 9.264, 14.205], [2.211, 0.878, 18.37], [5.197, 2.958, 16.868], [0.863, 9.854, 18.291], [0.995, 2.663, 18.386], [8.63, 8.097, 22.546], [7.494, 8.44, 14.7], [-0.435, 8.098, 21.022], [4.816, 8.096, 21.027], [2.229, 6.346, 22.122], [2.228, 2.848, 22.125], [3.378, 8.096, 22.55], [3.807, 4.782, 16.964], [2.23, 9.846, 22.124], [6.222, 2.847, 20.544], [6.185, 1.098, 22.497], [6.033, 7.113, 14.993], [1.773, 2.759, 14.477], [9.239, 8.002, 16.208], [8.748, 0.185, 10.738], [3.71, 9.36, 11.696], [4.771, 9.991, 16.86], [2.904, 5.852, 13.272], [3.088, 4.65, 15.198], [7.408, 1.078, 18.155]]}, "run_times": ["melt and quench of 2 cells with the learned potential PET-MAD, 64 runs (152 atoms): 2,214 to 6,472 s each on 4 vCPUs (AMD EPYC, Intel Xeon).", "r²SCAN relaxation, 128 runs (152 atoms): 79 to 532 s each on 16 vCPUs (AMD EPYC, Intel Xeon).", "HSE06 single point, 4 runs (152 atoms): 392 to 471 s each on 16 vCPUs (AMD EPYC)."]}